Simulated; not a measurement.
{"formula": "CsTe2O6", "space_group": "R-3m", "property": "electronic permittivity and Born charges", "method": {"name": "HSE06 perturbation theory, with the ions held, on the structure from r²SCAN", "program": "dft", "known_error": "In our tests of HSE06 on 19 crystals without moments, the electronic permittivity was typically 2% from the measured one, and at worst 35% too low."}, "notes": ["The indices and the reflectance, at normal incidence, hold well below the gap and above the vibrations, and the polarisability is by Clausius and Mossotti's relation. A single permittivity is a mean over directions, and the single index and the reflectance follow from the mean electronic permittivity. The principal indices are listed lowest first, and the birefringence is their spread.", "Tensors have x along a and y in the plane of a and b, and a Born tensor is that of the atom at its site's listed position, with a row for each direction of the field. An element's sites are numbered in the structure's order.", "The structure's stability wasn't tested in HSE06.", "The values leave out spin–orbit coupling."], "caution": "Some of these results are doubtful; see the notes after them.", "structure": {"cell": {"a": 7.317, "c": 18.374}, "sites": [["Cs", "6c", 0, 0, 0.3772], ["Te", "3a", 0, 0, 0], ["Te", "9d", 0.5, 0, 0.5], ["O", "18h", 0.1299, 0.8701, 0.1851], ["O", "18h", 0.1363, 0.8637, 0.9348]], "relaxed_in": "r²SCAN", "starting_structure": "a measured one from the Crystallography Open Database"}, "values": {"electronic_permittivity": 5.12, "refractive_index": 2.26, "principal_refractive_indices": [2.155, 2.155, 2.463], "birefringence": 0.309, "reflectance_below_the_gap": 0.15, "electronic_polarisability_Å3_per_formula_unit": 19.6, "electronic_permittivity_tensor": [[4.64, 0, 0], [0, 4.64, 0], [0, 0, 6.07]], "born_charges_e": [{"site": "Cs", "mean": 1.42, "tensor": [[1.43, 0, 0], [0, 1.43, 0], [0, 0, 1.39]]}, {"site": "Te1", "mean": 6.91, "tensor": [[5.45, 0, 0], [0, 5.45, 0], [0, 0, 9.83]]}, {"site": "Te2", "mean": 5.99, "tensor": [[6.03, 0, 0], [0, 6.88, -1.12], [0, 0.32, 5.07]]}, {"site": "O1", "mean": -2.34, "tensor": [[-2.13, -1.2, -0.26], [-1.2, -3.52, 0.15], [-0.03, 0.02, -1.38]]}, {"site": "O2", "mean": -2.28, "tensor": [[-2.11, 0.56, 1.66], [0.56, -1.46, -0.96], [0.73, -0.42, -3.26]]}]}, "ground_state": {"method": "r²SCAN", "program": "dft", "energy_above_hull_meV_per_atom": 0, "magnetic_order": "none"}, "notes_on_the_results": {"notes": ["The DFT code puts the error of ε∞ from its k-points at 0.23, or 4.5% of its mean, which is within the 5% that we allow.", "Where the gap without exact exchange is narrow or closed, as it is here, HSE06's electronic permittivity can be far off.", "The remaining notes are on the crystal's structure and ground state.", "At its size, the gap in r²SCAN is typically 20 to 40% too narrow, by our tests, and can be under half the real one."]}, "run_times": {"this_property": ["HSE06 single point (18 atoms, 3×3×3 k-mesh): 16 s on 16 vCPUs (AMD EPYC).", "HSE06 DFPT permittivity and Born charges with their ground state (18 atoms, 3×3×3 k-mesh, 6×6×6 k-mesh for the field's response in a reduced basis, 2×2×2 k-mesh for the exact exchange in that response): 17 min on 32 vCPUs (AMD EPYC).", "Together these used 9.2 vCPU-hours."]}}